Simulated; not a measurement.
{"material": "amorphous Hf₄₁Al₃₉Si₂₀ oxynitride with 45% N", "nominal_atomic_percent": {"Al": 15.77, "Hf": 16.58, "N": 26.81, "O": 32.76, "Si": 8.09}, "how_its_cells_were_made": "The learned potential PET-MAD-S 1.6 cooled 6 melts of about 99 atoms (starting temperature 4100 to 4500 K) at 89 to 99 K/ps, with its pressure corrected to DFT's, to 45% of their starting temperature, and then to 300 K in a few ps. VASP, in r²SCAN+rVV10 without spin, then relaxed each glass's atoms and volume at 0 K. Springs kept the hot anions from pairing. So fast a quench leaves more disorder than a real glass has, and the composition may really crystallise or unmix.", "cell": "Number 4 of 6. One cell's values scatter about the glass's.", "atoms_in_the_cell": {"Al": 15, "Hf": 17, "N": 27, "O": 32, "Si": 8}, "structure": {"method": "A learned potential's quench, last relaxed in r²SCAN+rVV10 by our DFT code.", "cubic_cell_side_angstrom": 10.639, "positions_angstrom": {"Al": [[9.79, 2.71, 3.77], [8.54, 0.28, 2.58], [2.38, 5.72, 6.36], [1.67, 1.61, 4.46], [4.67, 9.63, 4.19], [4.03, 0.24, 1.21], [2.5, 5.33, 1.95], [6.59, 4.91, 9.96], [1.08, 8.85, 8.66], [7.83, 9.33, 7.0], [0.91, 10.23, 0.85], [1.49, 7.47, 0.59], [4.13, 3.32, 2.83], [4.91, 6.03, 4.07], [4.41, 1.72, 5.31]], "Hf": [[9.08, 3.02, 0.35], [7.33, 2.23, 8.1], [7.8, 4.75, 2.88], [8.96, 10.41, 10.11], [4.81, 7.65, 6.67], [1.03, 4.39, 9.49], [7.79, 4.77, 6.26], [3.7, 6.51, 9.67], [9.0, 6.85, 9.17], [7.18, 1.58, 5.13], [4.04, 3.05, 10.42], [6.42, 8.46, 10.13], [1.57, 1.31, 9.13], [4.75, 3.93, 7.78], [9.48, 8.34, 1.84], [0.34, 9.02, 5.2], [7.26, 7.77, 4.15]], "N": [[5.27, 7.77, 3.54], [5.61, 2.86, 6.18], [6.68, 8.16, 6.09], [6.73, 4.49, 8.09], [2.46, 8.4, 9.88], [1.93, 5.74, 0.06], [0.53, 2.71, 0.06], [8.94, 6.19, 7.18], [7.14, 3.97, 0.81], [7.75, 1.49, 1.54], [2.31, 0.87, 0.75], [4.78, 4.84, 10.05], [3.12, 10.63, 8.37], [2.82, 3.48, 1.53], [8.11, 8.88, 8.8], [3.49, 5.8, 7.8], [5.59, 0.56, 4.5], [2.72, 3.11, 8.95], [8.53, 1.66, 9.53], [9.85, 10.43, 1.43], [0.92, 6.75, 5.63], [0.34, 10.22, 9.61], [3.82, 9.2, 5.83], [4.83, 8.23, 8.64], [3.96, 9.67, 2.48], [0.76, 4.65, 7.21], [8.84, 3.13, 6.87]], "O": [[4.98, 1.8, 1.28], [9.45, 3.71, 2.32], [10.3, 7.74, 3.68], [3.3, 2.44, 4.1], [10.17, 7.41, 0.14], [3.83, 6.13, 5.4], [2.83, 1.09, 5.99], [7.4, 0.51, 6.9], [9.32, 9.25, 6.05], [8.09, 9.34, 3.3], [7.77, 9.11, 0.74], [0.96, 8.7, 1.69], [0.5, 1.95, 7.65], [4.8, 10.07, 10.45], [9.4, 5.43, 4.48], [1.1, 10.59, 4.43], [6.61, 5.63, 4.52], [2.92, 7.13, 1.95], [1.12, 5.49, 3.09], [5.05, 7.54, 0.75], [8.1, 6.71, 2.48], [7.19, 6.57, 10.03], [8.95, 1.14, 4.07], [8.07, 3.41, 4.45], [0.37, 7.22, 8.26], [5.45, 2.35, 9.05], [9.59, 4.78, 9.8], [0.37, 2.78, 5.17], [1.41, 9.39, 6.95], [0.82, 2.1, 2.86], [5.94, 3.28, 2.97], [4.06, 5.07, 2.94]], "Si": [[6.49, 2.51, 1.59], [3.76, 9.4, 9.33], [0.15, 6.21, 4.13], [10.59, 6.19, 6.97], [4.27, 8.05, 2.11], [2.86, 10.24, 6.73], [1.57, 2.33, 1.39], [10.53, 3.13, 6.74]]}}, "density": {"method": "The volume that VASP's r²SCAN+rVV10 gave after the learned potential's quench.", "known_error": "It was 4% from the measured density (root mean square) in 45 oxide glasses and dense films.", "g_per_cm3": 6.28}, "thermal_conductivity": {"method": "Calculated by the harmonic theory of Allen and Feldman, in r²SCAN+rVV10 without spin, by our plane-wave PAW DFT code. That relaxed the cell's atoms again at its volume, to 0.003 eV/Å, and found its force constants by perturbation theory, at 500 eV and Γ. They were interpolated to 4×4×4 wavevectors, with the long-ranged forces of the Born charges. A mode's diffusivity sums its couplings to the others by the heat flux, and we gave that sum's delta function a Gaussian's standard deviation of 1.4 meV, which is four spacings of the lower half of the modes. The modes have Bose–Einstein statistics, and the structure is frozen at every temperature. Anharmonicity, the long free paths of sound waves, any electrons' heat and a film's interfaces are left out.", "known_error": "It usually reads low, and it failed its check on films. For about 55 bulk oxide glasses at room temperature, it gave a median 0.8 of the measured value, and 0.65 to 1.1 for eight in ten. About a quarter of those were measured as diffusivities, which we multiplied by our own heat capacities. For 19 oxide and nitride films the median was 0.8 too, but that range was 0.5 to 1.6, and it predicted the changes between one laboratory's films no better than assuming none. In–Zn and In–Ga–Zn oxides read 0.45 to 0.75, and no oxide of Hf or Zr could be checked. Other temperatures are nearly unchecked, and the cold values can be much lower still, as Si₃N₄'s was at 100 K.", "at_300_k_w_per_m_k": 0.781, "along_x_y_and_z_at_300_k_w_per_m_k": [0.752, 0.806, 0.786], "by_temperature_w_per_m_k": {"100 K": 0.333, "150 K": 0.49, "200 K": 0.615, "250 K": 0.71, "300 K": 0.781, "400 K": 0.876, "500 K": 0.931, "600 K": 0.966}}, "dielectric_response": {"method": "Perturbation theory in r²SCAN+rVV10 by our DFT code, on a shifted 2×2×2 mesh, with the ions' part from the harmonic modes at Γ. One soft mode can dominate that part in a cell.", "known_error": "These weren't themselves checked against measurements. In 356 oxide cells both constants were a median 2% above those of a method in VASP, whose static constant erred by about 25% against measured oxides. That one was 1.6 to 1.8 times too high for five of nine films with much La or Zr, and only 0.4 to 0.6 of the four highest measured constants, those of Nb₂O₅, SrTa₂O₆, LaLuO₃ and a bismuth borate.", "electronic_dielectric_constant": 4.37, "static_dielectric_constant": 15.2, "mean_born_charges_e": {"Al": 2.93, "Hf": 4.45, "N": -2.7, "O": -2.27, "Si": 3.25}}, "run_times": ["r²SCAN+rVV10 relaxation, perturbation theory with a field and Allen–Feldman sums in our DFT code (99 atoms): 526 s on 16 vCPUs (AMD EPYC)."]}